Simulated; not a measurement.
{"formula": "PtCu4Zn3", "space_group": "Pmma", "property": "orbital make-up of the electronic states", "method": {"name": "r²SCAN, with Löwdin's projections of the states", "program": "our DFT code", "known_error": "In our tests on 61 crystals, our DFT code and VASP agreed within 0.05 eV on a centre and 1 point on a share nine times in ten, but another choice of orbitals often changes a share by 10 to 60% of itself, and typically moves a centre by 0.1 eV, or by 0.3 for an early metal's d and 0.7 for a metal's p."}, "notes": ["Our DFT code projects the states on free atoms' orbitals, made orthogonal by Löwdin's method, and our own script averages over energy, so counts and shares are approximate.", "A shell's centre is the mean energy of the middle 80% of its filled states, over all its element's atoms, and its marks are the means around their 10% and 90% points. Its count includes its share of the bonds, so a formally empty shell has one too.", "In our tests against measurement (in arXiv:1505.05245 and arXiv:2007.11150), r²SCAN put the d states of Zn and Cd 1.6 to 3.2 eV too high.", "Energies are from the Fermi level, and states are counted down to −12 eV, or −17 for Zn 3d. A shell may have gaps between its marks, so its centre is a mean and needn't be a level. Weight in a distant band can pull a mark far out, and the centre too.", "Densities of states are of both spins, and are converged to about 5%, except beside narrow peaks and in dips. Those at the Fermi level are averaged over about 0.1 eV, so beside a steep edge they take in its tail.", "These states are calculated without spin–orbit coupling, which would split Pt 5d."], "caution": "Some of these results are doubtful; see the notes after them.", "structure": {"cell": {"a": 8.523, "b": 5.305, "c": 4.508}, "sites": [["Pt", "2a", 0, 0, 0], ["Cu", "4h", 0, 0.2557, 0.5], ["Cu", "4k", 0.25, 0.255, 0.1674], ["Zn", "2b", 0, 0.5, 0], ["Zn", "2e", 0.25, 0, 0.6575], ["Zn", "2f", 0.25, 0.5, 0.6541]], "relaxed_in": "r²SCAN", "starting_structure": "a calculated one from the Alexandria database"}, "values": {"filled_shells": {"Pt 5d": {"electrons_per_atom": 9.3, "centre_eV": -3.41, "lower_mark_eV": -5.7, "upper_mark_eV": -1.3}, "Cu 3d": {"electrons_per_atom": 9.8, "centre_eV": -3.15, "lower_mark_eV": -4.5, "upper_mark_eV": -2.0}, "Zn 3d": {"electrons_per_atom": 10.0, "centre_eV": -7.71, "lower_mark_eV": -8.2, "upper_mark_eV": -7.0}}, "states_at_the_fermi_level_per_eV_per_atom": 0.28, "mean_states_per_eV_per_atom_in_ranges_from_the_fermi_level": {"−1.5 to 0 eV": 0.43, "−0.3 to 0 eV": 0.3, "0 to 0.3 eV": 0.3, "0 to 1.5 eV": 0.27}, "shares_at_the_fermi_level_percent": {"Cu 3d": 16, "Pt 5d": 11, "Zn 3d": 1, "the rest": 72}, "states_at_the_fermi_level_per_eV_per_atom_of_its_element": {"Pt 5d": 0.25, "Cu 3d": 0.093, "Zn 3d": 0.008}}, "ground_state": {"method": "r²SCAN", "program": "our DFT code", "energy_above_hull_meV_per_atom": 57, "magnetic_order": "none"}, "notes_on_the_results": {"notes": ["Within 1.5 eV of the Fermi level the density of states, per eV and atom and averaged over about 0.1 eV, is highest (0.71) at −1.45 eV. Within 1.5 eV of the Fermi level it is lowest (0.22) at the upper end of that range.", "The rest of the states lies in shells that aren't named, such as most elements' outer s, or in no orbital, as between the atoms. At the Fermi level it is so large that the named shells are a poor description. Most metals' empty p shells aren't projected on, so their neighbours' counts and shares take in part of that weight."]}, "run_times": {"this_property": ["Our DFT code, r²SCAN single point with density of states (16 atoms, 224 k-points, 1,560-point k-mesh for the density of states): 72 s on 16 vCPUs (Intel Xeon)."]}}